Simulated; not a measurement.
{"formula": "BaS3", "space_group": "P-42_1m", "property": "point defect", "of": {"defect": "O on S's site", "site": ["S", "4e", 0.1797, 0.6797, 0.4775]}, "method": {"name": "HSE06 supercell at one k-point, with the atoms held where r²SCAN+rVV10 left them after a search in PBEsol, and corrected for its size", "program": "VASP 6.6.1, with our DFT code for the band gap and the permittivities, and pydefect 0.10.1 for the correction", "known_error": "This sort of defect wasn't checked systematically, but donors' levels deeper than 0.1 eV were 0.3 eV from measured ones on average, and anion vacancies' 0.5 eV; it binds localised holes less deeply than our study in r²SCAN, by up to 2 eV in the widest gaps."}, "notes": ["Charges from +2 to −2 were calculated, in a supercell of 48 atoms whose images lie 9.7 Å apart. There, at one mean-value k-point, away from Γ, VASP relaxed 17 defect structures with PBEsol, and then, with r²SCAN+rVV10, the best at each charge that the defect held. A relaxation stops, often at its first step in the second functional, once it is predicted to gain under 4 meV more in the first or 8 meV in the second, and that gain is counted. One that runs out of steps may have up to 50 meV left. The size correction (after Kumagai and Oba) uses a static permittivity of 10.1 to 11.8 by axis. Of two sites it is on the one that is lowest at a charge of 0, by 1.28 eV in PBEsol. Its other charges were started only there, and on another site its levels may differ.", "An electron that might trap itself beside it wasn't sought. Only the nearest neighbours are listed, so longer bonds may be left out.", "The remaining notes are on the crystal's structure and ground state.", "The gap in r²SCAN+rVV10 is typically 20 to 30% too narrow, by our tests."], "caution": "Some of these results are doubtful; see the notes after them.", "structure": {"cell": {"a": 6.874, "c": 4.16}, "sites": [["Ba", "2a", 0, 0, 0], ["S", "2c", 0, 0.5, 0.2069], ["S", "4e", 0.1797, 0.6797, 0.4775]], "relaxed_in": "r²SCAN+rVV10", "starting_structure": "a calculated one from the Materials Project"}, "values": {"host_band_gap_eV": 2.47, "stable_charges": null, "transition_levels": [{"charges": "+1/0", "above_valence_band_eV": 0.37, "below_conduction_band_eV": 2.1}, {"charges": "0/-2", "above_valence_band_eV": null, "below_conduction_band_eV": null}]}, "ground_state": {"method": "r²SCAN+rVV10", "program": "our DFT code", "energy_above_hull_meV_per_atom": 0, "magnetic_order": "none"}, "notes_on_the_results": {"notes": ["VASP then ran HSE06 on five of the defect's structures and on the perfect cell, with the atoms held. Those are the states that were stable in r²SCAN or might become so, and the hybrid hasn't tested any other charge. The valence-band top is the perfect cell's highest level, moved by r²SCAN's step from its k-point to the true top, and the gap of 2.5 eV is HSE06's by our DFT code.", "The study in r²SCAN has these doubts. At a charge of −2, but for the move of the conduction-band bottom to HSE06's, electrons are bound hardly more deeply than in the perfect crystal, if at all, and may lie on the host. So that charge isn't counted. Whether a charge more negative than 0 is stable isn't known, since that turns on an energy that this method can't give. The hybrid ran only on its structures, so a level beside a charge of −2 isn't settled here either.", "As the Fermi level rises through the gap, the defect's charge seems to go from +1 to 0, then −2. (+1/0) lies 0.37 eV above the valence-band top and 2.10 eV below the conduction-band bottom. (0/−2) isn't settled, and came out 2.34 eV above the valence-band top and 0.13 eV below the conduction-band bottom. It takes more than one electron at once (negative U), and there the charge −1 lies 0.15 eV higher.", "Counting from the valence-band top, the study from r²SCAN+rVV10's energies, in the same gap, has (+1/0) at 0.56 eV; (0/−2) at 2.27 eV. That study's energy at a charge of +1 isn't plain r²SCAN's, whose self-interaction tends to spread a carrier. The trapped hole's energy is taken from its orbital, as calculated in the same structure without that carrier. Not all of that study's levels are settled.", "At a charge of 0, it has 1 S at 1.61 Å, where S had 1 S at 2.08 Å, and lies 0.5 Å off the site. At a charge of +1, with one unpaired electron and 91% of the atoms' spin on two S and one O, it has 1 S at 1.54 Å, where S had 1 S at 2.08 Å, and lies 0.5 Å off the site. At a charge of −2, it has 3 Ba at 2.47 to 2.54 Å, where S had 1 S at 2.08 Å (of which 1 S is now 3.23 Å away), and lies 0.9 Å off the site, and 2 Ba atoms have moved 0.8 to 0.9 Å towards the defect's site.", "At a charge of +1, HSE06 leaves a force of 1.0 eV/Å, net of any in the perfect cell, on an atom, so that state might gain up to some tenths of an eV by relaxing. With self-interaction taken out, the study in r²SCAN traps a hole 0.56 eV from the valence-band top, at a charge of +1. Methods can differ by half an eV or more on such a carrier, even on one structure.", "That near the conduction-band bottom, and at so high a charge, (0/−2) may not lie in the gap at all, given the error of the correction for the cell's size.", "HSE06 often makes so wide a gap too narrow, by a few tenths of an eV or, in the widest, by over 2 eV, so levels may lie further from one edge or both than is given, and one just inside the true gap may be missed.", "The remaining notes are on the crystal's structure and ground state.", "Learned potentials relaxed some other structures of this formula and put them higher, and DFT didn't calculate them, so one may still be lower."]}, "run_times": {"this_property": ["Our DFT code, r²SCAN single point, 2 runs (8 atoms): 5 s (48 k-points) and 9 s (192 k-points) on 4 vCPUs (AMD EPYC).", "Our DFT code, r²SCAN single point with band energies, 4 runs (8 atoms): from 6 s (48 k-points, bands at 5 k-points) to 11 s (48 k-points, bands at 54 k-points) on 4 vCPUs (AMD EPYC), summing to 32 s.", "Our DFT code, HSE06 single point with band energies (8 atoms, 54 k-points, bands at 1 k-point): 25 s on 16 vCPUs (AMD EPYC).", "Our DFT code, r²SCAN DFPT Γ-point phonons, permittivity and Born charges with their ground state (8 atoms, 72 k-points, further k-points of its own for the field's response): 16 s on 16 vCPUs (AMD EPYC).", "pydefect, finite-size charge corrections, 35 runs: 2 to 8 s each on 4 vCPUs, summing to 2.1 min.", "Its runs, timed or not, include those on the perfect crystal, and the semilocal search for the defect's structures."]}}